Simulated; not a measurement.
{"formula": "AgPdO2", "space_group": "P2/m", "property": "relaxed structure and formation energy", "method": {"name": "r²SCAN", "program": "dft", "known_error": "On oxides and halides in our tests, it missed measured formation enthalpies by 0.07 eV per atom and volumes by 1% on average. Its competing phases and elements may have used any of our builds. Put on one zero, their energies agreed within 0.13 meV per atom in nine of ten, but about one magnetic run in fifty ended in another state."}, "notes": ["A learned potential took the relaxation's first steps, and DFT finished it. No distortion of lower symmetry was looked for, except any that an order of spins or orbitals brings, so the crystal may be unstable against one.", "The hull is built from a list of measured and predicted phases of these elements, in the same method. Most of those were relaxed by a learned potential and then loosely by DFT, which in a few left the potential's cell as it was.", "In our tests the cohesive energies of 22 transition metals missed by 0.4 eV per atom on average, and a compound carries its elements' errors in proportion.", "A label such as Ag1 counts that element's sites, in the structure's order.", "The formation energy is relative to fcc Ag, fcc Pd (ferromagnetic in r²SCAN, unlike the real metal; the moments lower that metal by about 10 meV per Pd atom) and O₂ molecules.", "The relaxed crystal is itself among the listed phases, one from the Materials Project.", "r²SCAN puts Cu's and Ag's filled d levels too high, so such a compound's gap is typically 0.8 to 1.5 eV too narrow, and can close."], "caution": "Some of these results are doubtful; see the notes after them.", "values": {"formation_energy_eV_per_atom": -0.437, "energy_above_hull_meV_per_atom": 0, "cohesive_energy_eV_per_atom": 3.6, "band_gap_eV": 0.25, "gap_is_direct": false, "least_direct_gap_eV": 0.79, "density_g_per_cm3": 7.75, "volume_Å3_per_atom": 13.2, "magnetic_order": "none", "dimensions_of_bonding": 3, "is_polar": false, "nearest_neighbours_Å": {"Pd–O": 2.01, "Ag–O": 2.1}, "neighbours": {"Ag1": "2 O at 2.10 Å (180° apart), 4 Ag (2 at 3.02 and 2 at 3.17 Å) and 2 Pd at 3.10 Å", "Ag2": "6 O (2 at 2.19 and 4 at 2.74 Å, the nearest two 180° apart) and 4 Ag (2 at 3.02 and 2 at 3.17 Å)", "Pd1": "4 O at 2.02 Å, 2 Pd at 3.02 Å and 2 Ag at 3.10 Å [PdO₄ square, angles 83 to 97°]", "Pd2": "6 O (4 at 2.01 and 2 at 2.02 Å) [PdO₆ octahedron, angles 83 to 97°]", "O1": "2 Pd at 2.01 Å and 2 Ag at 2.10 and 2.19 Å", "O2": "3 Pd at 2.02 Å and 2 Ag at 2.74 Å"}, "lowest_mixture_of_other_formulas": [{"formula": "AgPd3O6", "space_group": "Cmmm", "share_of_atoms": 0.625, "formation_energy_eV_per_atom": -0.489, "structure_is_from": "OQMD"}, {"formula": "Ag3O", "space_group": "P-31m", "share_of_atoms": 0.25, "formation_energy_eV_per_atom": -0.128, "structure_is_from": "the Materials Project"}, {"formula": "PdO", "space_group": "P4_2/mmc", "share_of_atoms": 0.125, "formation_energy_eV_per_atom": -0.586, "structure_is_from": "the Materials Project"}], "energy_above_that_mixture_meV_per_atom": -26}, "structure": {"cell": {"a": 6.205, "b": 3.021, "c": 6.338, "beta": 117.28}, "sites": [["Ag", "1a", 0, 0, 0], ["Ag", "1c", 0, 0, 0.5], ["Pd", "1d", 0.5, 0, 0], ["Pd", "1h", 0.5, 0.5, 0.5], ["O", "2m", 0.2626, 0, 0.3585], ["O", "2n", 0.4025, 0.5, 0.7635]], "relaxed_in": "r²SCAN", "before_relaxation": {"source": "a calculated one from the Materials Project", "space_group": "P2/m", "cell": {"a": 6.203, "b": 3.024, "c": 6.352, "beta": 117.51}, "sites": [["Ag", "1a", 0, 0, 0], ["Ag", "1c", 0, 0, 0.5], ["Pd", "1d", 0.5, 0, 0], ["Pd", "1h", 0.5, 0.5, 0.5], ["O", "2m", 0.2613, 0, 0.3586], ["O", "2n", 0.4035, 0.5, 0.7638]]}}, "notes_on_the_results": {"notes": ["With a gap as narrow as this crystal's, r²SCAN can put the wrong valley lowest, as it does in Ge.", "Through its 2 O, Ag1 shares corners with 2 Ag (Ag–O–Ag 95°) and 4 Pd. Through its 6 O, Ag2 shares edges with 2 Ag and 6 Pd, and corners with 2 Ag (Ag–O–Ag 95°) and 4 Pd. Through its 4 O, Pd1 shares edges with 2 Ag and 2 Pd, and corners with 4 Ag and 4 Pd (Pd–O–Pd 121°). Through its 6 O, Pd2 shares edges with 4 Ag and 2 Pd, and corners with 4 Ag and 4 Pd (Pd–O–Pd 121°).", "Learned potentials relaxed some other structures of this formula and put them higher, and DFT didn't calculate them, so one may still be lower. The nearest are in space groups Pmmm and Pmna, and are estimated to lie about 35 and 40 meV per atom higher.", "No lower state came from starting with parallel or opposed spins.", "The band gap is indirect, from the zone-boundary point k = (0.5, 0.5, 0) to a point near k = (0.46, 0.29, 0.05). The least direct gap lies at a point near k = (0.35, 0.33, 0.19). Here k is in the reciprocal axes of the conventional cell."]}, "run_times": {"relaxation_and_ground_state": ["r²SCAN single point, 5 runs (8 atoms): from 4 s (112 k-points, light settings) to 26 s (384 k-points) on 4 vCPUs, summing to 53 s.", "r²SCAN relaxation (8 atoms, 168 k-points, 5 steps): 12 s on 4 vCPUs (Intel Xeon 6975P-C).", "r²SCAN single point with band energies, 2 runs (8 atoms, 200 k-points): 7 s (bands at 46 k-points) and 16 s (bands at 315 k-points) on 4 vCPUs.", "Together these used 5.9 vCPU-minutes."]}}